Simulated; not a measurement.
{"formula": "Rb6InP3S14", "space_group": "C2/c", "property": "electric field gradients and quadrupole couplings", "method": {"name": "r²SCAN+rVV10", "program": "dft", "known_error": "In our tests on 74 crystals, 83 quadrupole couplings of various elements lay typically 10% from the measured ones, and within 25% four times in five, though small ones can be far off."}, "notes": ["The gradients are for atoms at rest. Vzz is the tensor's principal value of largest size. A coupling is the size of eQVzz/h, for the isotope's tabulated quadrupole moment Q (Stone, IAEA, INDC(NDS)-0833, 2021). A site's number counts its element's sites in the structure's order.", "Spin–orbit coupling is left out, which can move the gradients at and beside In. In our tests it moved some heavy elements' by next to nothing, and Bi's in Bi₂Se₃ by over half.", "The remaining notes are on the crystal's structure and ground state.", "The gap in r²SCAN+rVV10 is typically 20 to 30% too narrow, by our tests."], "caution": "Some of these results are doubtful; see the notes after them.", "structure": {"cell": {"a": 19.552, "b": 10.961, "c": 12.952, "beta": 107.24}, "sites": [["Rb", "8f", 0.0932, 0.118, 0.0877], ["Rb", "8f", 0.1171, 0.3183, 0.4891], ["Rb", "8f", 0.215, 0.1143, 0.852], ["In", "4e", 0, 0.632, 0.25], ["P", "4e", 0, 0.943, 0.25], ["P", "8f", 0.1938, 0.4678, 0.8294], ["S", "8f", 0.0435, 0.1756, 0.66], ["S", "8f", 0.0428, 0.4803, 0.1288], ["S", "8f", 0.075, 0.0473, 0.3519], ["S", "8f", 0.1257, 0.3921, 0.239], ["S", "8f", 0.1302, 0.3747, 0.9052], ["S", "8f", 0.2325, 0.3621, 0.7343], ["S", "8f", 0.233, 0.0707, 0.5667]], "relaxed_in": "r²SCAN+rVV10", "starting_structure": "a measured one from the Crystallography Open Database"}, "values": {"sites": {"Rb1": {"Vzz_1e21_V_per_m2": 2.79, "asymmetry": 0.84, "isotope": "87Rb", "quadrupole_coupling_size_MHz": 9.01, "highest_NQR_line_MHz": 5.01}, "Rb2": {"Vzz_1e21_V_per_m2": -1.9, "asymmetry": 0.47, "isotope": "87Rb", "quadrupole_coupling_size_MHz": 6.14, "highest_NQR_line_MHz": 3.18}, "Rb3": {"Vzz_1e21_V_per_m2": -4.92, "asymmetry": 0.74, "isotope": "87Rb", "quadrupole_coupling_size_MHz": 15.9, "highest_NQR_line_MHz": 8.63}, "In": {"Vzz_1e21_V_per_m2": 7.15, "asymmetry": 0.21, "Vzz_axis": "towards a neighbouring S", "isotope": "115In", "quadrupole_coupling_size_MHz": 134, "highest_NQR_line_MHz": 22.2}, "P1": {"Vzz_1e21_V_per_m2": 2.15, "asymmetry": 0.79}, "P2": {"Vzz_1e21_V_per_m2": 3.13, "asymmetry": 0.85}, "S1": {"Vzz_1e21_V_per_m2": 17.4, "asymmetry": 0.55, "isotope": "33S", "quadrupole_coupling_size_MHz": 29.2, "highest_NQR_line_MHz": 15.3}, "S2": {"Vzz_1e21_V_per_m2": 24.7, "asymmetry": 0.6, "isotope": "33S", "quadrupole_coupling_size_MHz": 41.5, "highest_NQR_line_MHz": 22.0}, "S3": {"Vzz_1e21_V_per_m2": 18.9, "asymmetry": 0.17, "isotope": "33S", "quadrupole_coupling_size_MHz": 31.7, "highest_NQR_line_MHz": 15.9}, "S4": {"Vzz_1e21_V_per_m2": -23.7, "asymmetry": 0.74, "isotope": "33S", "quadrupole_coupling_size_MHz": 39.7, "highest_NQR_line_MHz": 21.6}, "S5": {"Vzz_1e21_V_per_m2": 17.0, "asymmetry": 0.72, "isotope": "33S", "quadrupole_coupling_size_MHz": 28.5, "highest_NQR_line_MHz": 15.4}, "S6": {"Vzz_1e21_V_per_m2": 19.1, "asymmetry": 0.21, "isotope": "33S", "quadrupole_coupling_size_MHz": 32.0, "highest_NQR_line_MHz": 16.1}, "S7": {"Vzz_1e21_V_per_m2": 18.4, "asymmetry": 0.16, "isotope": "33S", "quadrupole_coupling_size_MHz": 30.9, "highest_NQR_line_MHz": 15.5}}}, "ground_state": {"method": "r²SCAN+rVV10", "program": "dft", "energy_above_hull_meV_per_atom": 0, "magnetic_order": "none"}, "notes_on_the_results": {"notes": ["By Löwdin's projections, In's p orbital along the axis of Vzz holds 0.50 electrons, and the two across it 0.52 each on average. These counts move charge from anions to cations, so they compare only between sites with like neighbours, and to about 0.03 electron. In our tests an imbalance of under 0.2 electron followed the gradient poorly.", "Where the asymmetry is near 1, Vzz's sign and axis say little."]}, "run_times": {"this_property": ["r²SCAN+rVV10 single point with electric field gradients (48 atoms, 30 k-points): 44 s on 16 vCPUs (AMD EPYC).", "r²SCAN+rVV10 single point (48 atoms, 30 k-points): 56 s on 16 vCPUs (AMD EPYC).", "Together these used 27 vCPU-minutes."]}}